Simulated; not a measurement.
{"formula": "Sc6CoZn3", "space_group": "P2_1/m", "property": "electric field gradients and quadrupole couplings", "method": {"name": "r²SCAN", "program": "dft", "known_error": "In our tests on 74 crystals, none a known magnet or with a U, 83 quadrupole couplings lay typically 10% from the measured ones, but small ones can be far off, and in four salts with nearly degenerate d orbitals Fe's Mössbauer splittings were mostly 1.6 to 3 times too large."}, "notes": ["The gradients are for atoms at rest. Vzz is the tensor's principal value of largest size. A coupling is the size of eQVzz/h, for the isotope's tabulated quadrupole moment Q (Stone, IAEA, INDC(NDS)-0833, 2021). A site's number counts its element's sites in the structure's order.", "The gradients are those of the magnetic state, whose order, uneven filling of the orbitals or slight distortion can give a site a gradient or an asymmetry that the structure's symmetry forbids. Where it makes a site's atoms differ, the largest is given. An NQR line leaves out the hyperfine field of that order, which would split it.", "The remaining notes are on the crystal's structure and ground state.", "r²SCAN puts the magnetic metals Cr, Fe and Co too low in energy beside many of their compounds, so one that has been made can seem unstable, most of all where that element is among its competing phases.", "r²SCAN can give a metal moments that are too large, or that the real one lacks, and can choose the wrong order."], "caution": "Some of these results are doubtful; see the notes after them.", "values": {"sites": {"Sc1": {"Vzz_1e21_V_per_m2": -0.53, "asymmetry": 0.64, "Vzz_axis": "at 64° to its shortest bond (to Zn)", "isotope": "45Sc", "quadrupole_coupling_size_MHz": 2.83, "highest_NQR_line_MHz": 0.58}, "Sc2": {"Vzz_1e21_V_per_m2": 0.64, "asymmetry": 0.67, "Vzz_axis": "towards a neighbouring Zn", "isotope": "45Sc", "quadrupole_coupling_size_MHz": 3.4, "highest_NQR_line_MHz": 0.695}, "Sc3": {"Vzz_1e21_V_per_m2": 1.24, "asymmetry": 0.95, "Vzz_axis": "along b", "isotope": "45Sc", "quadrupole_coupling_size_MHz": 6.62, "highest_NQR_line_MHz": 1.28}, "Sc4": {"Vzz_1e21_V_per_m2": -2.1, "asymmetry": 0.42, "Vzz_axis": "at 18° to its shortest bond (to Co)", "isotope": "45Sc", "quadrupole_coupling_size_MHz": 11.2, "highest_NQR_line_MHz": 2.35}, "Sc5": {"Vzz_1e21_V_per_m2": 0.9, "asymmetry": 0.38, "Vzz_axis": "towards a neighbouring Co", "isotope": "45Sc", "quadrupole_coupling_size_MHz": 4.79, "highest_NQR_line_MHz": 1.01}, "Sc6": {"Vzz_1e21_V_per_m2": -2.34, "asymmetry": 0.37, "Vzz_axis": "along its bonds to Co and Zn", "isotope": "45Sc", "quadrupole_coupling_size_MHz": 12.4, "highest_NQR_line_MHz": 2.62}, "Co": {"Vzz_1e21_V_per_m2": -2.75, "asymmetry": 0.47, "isotope": "59Co", "quadrupole_coupling_size_MHz": 28.0, "highest_NQR_line_MHz": 5.86}, "Zn1": {"Vzz_1e21_V_per_m2": -2.61, "asymmetry": 0.74, "isotope": "67Zn", "quadrupole_coupling_size_MHz": 7.69, "highest_NQR_line_MHz": 2.12}, "Zn2": {"Vzz_1e21_V_per_m2": -3.38, "asymmetry": 0.21, "isotope": "67Zn", "quadrupole_coupling_size_MHz": 9.98, "highest_NQR_line_MHz": 2.97}, "Zn3": {"Vzz_1e21_V_per_m2": -2.44, "asymmetry": 0.79, "isotope": "67Zn", "quadrupole_coupling_size_MHz": 7.19, "highest_NQR_line_MHz": 1.97}}}, "structure": {"cell": {"a": 8.176, "b": 4.728, "c": 10.466, "beta": 109.76}, "sites": [["Sc", "2e", 0.0236, 0.25, 0.4114], ["Sc", "2e", 0.268, 0.25, 0.0024], ["Sc", "2e", 0.3732, 0.25, 0.346], ["Sc", "2e", 0.3844, 0.25, 0.6417], ["Sc", "2e", 0.6503, 0.25, 0.1711], ["Sc", "2e", 0.8276, 0.25, 0.8353], ["Co", "2e", 0.5419, 0.25, 0.904], ["Zn", "2e", 0.0905, 0.25, 0.7209], ["Zn", "2e", 0.7327, 0.25, 0.5303], ["Zn", "2e", 0.9786, 0.25, 0.1312]], "relaxed_in": "r²SCAN", "starting_structure": "a calculated one from the Alexandria database"}, "ground_state": {"method": "r²SCAN", "program": "dft", "energy_above_hull_meV_per_atom": 53, "magnetic_order": "ferromagnetic", "kind_of_order_is_decided_in_this_method": false}, "notes_on_the_results": {"notes": ["At Co, Zn1, Zn2 and Zn3, a coarser mesh of k-points may change the gradient by up to a quarter, or by 0.04 × 10²¹ V/m² where it is small.", "Where the asymmetry is near 1, Vzz's sign and axis say little.", "The remaining notes are on the crystal's structure and ground state.", "The magnetic order is undecided, since the lowest states are too close to rank with confidence."]}, "run_times": {"this_property": ["r²SCAN single point with electric field gradients, 2 runs (20 atoms, spin-polarised): 83 s (240 k-points) and 2.9 min (528 k-points) on 16 vCPUs (AMD EPYC)."]}}